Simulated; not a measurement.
{"title": "Selective deposition: binding and first reactions of Mo(CO)₆ [hexacarbonylmolybdenum] on Cu(100), with half a layer of Cl in fourfold hollows (c(2×2))", "notation": "A star marks what is bound to the surface. CO is carbonyl.", "series": [{"series": "Selective deposition: Mo(CO)₆ [hexacarbonylmolybdenum] on each surface", "what_changes": "the surface"}, {"series": "Selective deposition: each precursor on Cu(100), with half a layer of Cl in fourfold hollows (c(2×2))", "what_changes": "the precursor"}], "method": {"slab": "The slab was cut from the bulk crystal, with 4 atomic layers. The lowest 2 are held at the bulk's places. For this record DFT relaxed all but the 32 held atoms of the slab's 72 (Cu₆₄Cl₈), in a periodic cell of 10.07 by 10.07 Å at 90° (1.01 nm²) that is 27.5 Å high.", "dft": "Plane-wave PAW DFT, with a cutoff of 540 eV (around which the plane waves fade out), a 4×4 mesh of k-points shifted from Γ by 0.5 and 0.5 of a step, Gaussian smearing of 0.2 eV and a dipole correction. Each gas is one molecule in a box, at the same cutoff. Structures were converged on r²SCAN+rVV10's own forces, to 0.03 eV/Å unless a doubt says otherwise, by our optimiser, in which a learned potential only chooses the next point. Each energy is then a single point with a search for lower electronic states, magnetic ones included. The values in optB88-vdW, rev-vdW-DF2 and RPBE are such single points on r²SCAN+rVV10's structures, and not those methods' own minima or saddles. RPBE has no dispersion term, so can put a state that dispersion binds, as it does a large adsorbed molecule, far too high.", "search_for_poses": "Poses of the whole molecule were proposed by the learned potential PET-MAD-S 1.6.0 and another learned potential, from 240 starts and by brief heating. DFT relaxed 6 of the lowest. The bound state is the lowest that stayed whole, of those and of the reactions' own starts, and a lower one may exist.", "search_for_reactions": "The sorts of reaction were chosen by rule, from the molecule's groups and the face's sites. Each was searched with the potential PET-MAD (PET-MAD-S 1.6, learned from r²SCAN without spin), with D3(BJ) added, from many docked starts at a few sites of each kind and from the lowest poses, by climbing from half-made bonds and by driving them. DFT followed the likeliest paths of the likeliest sorts, going by their tops and by how firmly their products are held. A product is its own path's, and a lower one may lie at another site. A saddle has a negative curvature in DFT, and was followed down on both sides. No barrier was searched for between the gas, the bound state and a path's own start. A lower path, or another reaction altogether, may exist.", "warnings": "The optimiser's points go through the program's interface for dynamics, which can warn of a trajectory's energy whenever the search jumps to an unrelated structure. A real change of electronic state at a given structure shows against its single point, and is then listed as a doubt.", "states": "All of these are r²SCAN+rVV10's, unless a key names another method. An atom's number is its place in the cell, and a bonded neighbour is any atom within about 1.3 times the sum of the covalent radii, which at a saddle can be a mere contact. Energies count from the surface before the step, with any arriving gas far away. An imaginary wavenumber is from DFT's curvature along a direction that the optimiser's model gave, so its size is a lower limit. Where a molecule has no bound empty level, its LUMO is a state of its box. The dipole is the whole cell's, and is positive where its positive end is on top. Lists of vibrations hold the other atoms still, and so can give a smaller imaginary one. Positions are those of the molecule and the atoms that hold it, with the vacuum along +z."}, "known_errors": ["This method's transition states missed our check against measurements: r²SCAN+rVV10 put 18 of 19, mostly of small molecules on silicon and metals, lower against the gas than experiments do, and was off by 0.38 eV on average (76% of their mean size, or 3.7 decades in a rate at 250 °C), and rev-vdW-DF2 by 0.30 eV (59%). A second check judged r²SCAN+rVV10's mean errors by pass marks that we fixed beforehand. Its measurements are mostly of small molecules, and its desorptions mostly of weakly bound ones, near 200 K. The 55 free-energy barriers to desorption from metals were 22% off, mostly too high, which passes, but is no better than guessing one value for all (rev-vdW-DF2 was 30% off, mostly too low, and misses). Without Au and Ag r²SCAN+rVV10's error is 32%, which would miss. The 31 on bare oxides and graphite were 18% off, which passes (rev-vdW-DF2 was 29% off, and misses). The 20 prefactors of desorption were 1.5 decades off, mostly too high, which only just passes, but is no better than guessing one value for all. The 16 free-energy barriers to a first reaction on metals were 26% off, mostly too low, which misses (rev-vdW-DF2 was 26% off, mostly too low, and misses). The 14 free-energy barriers to a layer's decomposition on metals were 51% off, mostly too high, which misses, and is no better than guessing one value for all (rev-vdW-DF2 was 50% off, and misses). The worst was four times too high, in a perfect layer that left its fragments no free site, and 3 more layers gave no value. The 10 chances that a precursor reacts at a collision were 4.2 decades off, too high in 8, which misses, and is no better than guessing one value for all (rev-vdW-DF2 was 4.0 decades off, too high in 8, and misses). About half of those references are our estimates from the dose that saturates a face, whereas the calculation is for its best site. The 12 chances that H₂ or CH₄ reacts at a collision with a metal were 1.6 decades off, too high in 12, which passes (rev-vdW-DF2 was 1.0 decades off, too high in 10, and passes). The 43 full layers' densities were 27% off, which misses. On metals the outcome was right for 42 of 43 molecules that react on heating, and 18 of 27 that leave whole, which misses. Another 5 of its slowest cases hadn't ended. No rate was checked for a precursor of Mo, Ru or Hf, on a native oxide, or for any precursor on a layer.", "In r²SCAN+rVV10, 39 bound states moved by 0.02 eV on average (1% of the binding), and by 0.2 eV at most. The tops of 34 fastest reactions moved by 0.11 eV (11% of the barrier): four were lower by 0.1 to 0.5 eV, and three were higher, the worst by 0.8 and 1.2 eV. Once a slower reaction's top fell by 0.5 eV, which made it the fastest. Both searches share their potentials and their rules for sites, so they can miss the same path.", "Outside the rates, energies are electronic ones, extrapolated to no smearing, with no zero-point, thermal or entropy terms and no spin–orbit coupling. They hold for this slab and coverage, and the slab's size wasn't varied for this case.", "The face is one ideal slab, without steps, defects or impurities other than any that its description names, and it carries one such molecule in each cell.", "These are calculated steps on ideal slabs, and no forecast of whether or where a film grows, even where the methods agree. A rule that we built on such steps called 22 of 50 published cases of selective deposition rightly (44%), where always saying “no selectivity” gets 25."], "binding": {"value": {"quantity": "adsorption energy, which is negative where it binds. With its sign turned it's the barrier to desorption, if none lies in the way of adsorption", "eV": {"r²SCAN+rVV10": -0.41, "optB88-vdW": -0.49, "rev-vdW-DF2": -0.32, "RPBE": 0.26}, "agreement": "The slab's 3 methods with dispersion agree on the sign, and span 0.17 eV, or 41% of r²SCAN+rVV10's value. RPBE, without dispersion, has the opposite sign to r²SCAN+rVV10."}, "relaxed_poses_above_the_lowest_in_r²SCAN+rVV10_eV": "0.00, 0.00, 0.00, 0.00, 0.00, 0.01. These are the relaxations' own energies, before any search for a lower magnetic state.", "held_by": "no bond or hydrogen bond, going by distances", "shortest_distances_Å": {"its O to the face's Cl": 3.24}, "states": {"the surface alone": {"bonded_neighbours_Å": {"Cl65": "Cu50 2.43, Cu54 2.43, Cu49 2.43, Cu53 2.43", "Cl66": "Cu55 2.42, Cu51 2.43, Cu56 2.43, Cu52 2.43"}, "bader_charges_e": {"Cl65": -0.54, "Cl66": -0.54}, "work_function_eV": 5.36, "dipole_e_Å": -0.42}, "the free molecule": {"bonded_neighbours_Å": {"Mo73": "C82 2.05, C74 2.05, C80 2.05, C78 2.05, C76 2.05, C84 2.05", "O83": "C82 1.14", "C84": "O85 1.14, Mo73 2.05"}, "bader_charges_e": {"Mo73": 1.45, "O83": -1.18, "C84": 0.93}, "homo_lumo_gap_eV": {"r²SCAN+rVV10": 3.91}}, "the bound molecule": {"bonded_neighbours_Å": {"Cl65": "Cu50 2.42, Cu54 2.42, Cu49 2.43, Cu53 2.43", "Cl66": "Cu55 2.41, Cu51 2.41, Cu56 2.43, Cu52 2.43", "Mo73": "C74 2.05, C82 2.05, C80 2.05, C76 2.06, C78 2.06, C84 2.06", "O83": "C82 1.14", "C84": "O85 1.14, Mo73 2.06"}, "bader_charges_e": {"Cl65": -0.54, "Cl66": -0.53, "Mo73": 1.45, "O83": -1.18, "C84": 0.93, "sum over the atoms from the gas": -0.02}, "work_function_eV": 5.34, "dipole_e_Å": -0.41}}, "vibrations": {"method": "r²SCAN+rVV10, harmonic, with imaginary wavenumbers written as negative", "moving_atoms": "C6MoO6", "zero_point_energy_less_the_reactants_eV": 0.01, "wavenumbers_per_cm": [2162, 2067, 2062, 2054, 2030, 2027, 621, 617, 617, 528, 527, 526, 485, 485, 484, 422, 407, 406, 390, 388, 388, 342, 341, 340, 96, 88, 83, 82, 79, 76, 63, 59, 58, 34, 29, 23, 16, 15, 10]}, "positions_Å": "Cu49 5.03 5.03 11.36; Cu50 5.03 7.55 11.36; Cu51 5.03 0.00 11.36; Cu52 5.03 2.52 11.36; Cu53 7.55 5.03 11.36; Cu54 7.55 7.55 11.36; Cu55 7.55 0.00 11.36; Cu56 7.55 2.52 11.36; Cl65 6.29 6.30 13.00; Cl66 6.29 1.24 13.00; Mo73 6.28 5.52 17.29; C74 4.84 4.89 18.62; O75 4.05 4.54 19.36; C76 6.29 7.38 18.16; O77 6.29 8.42 18.63; C78 4.78 6.12 16.03; O79 3.90 6.44 15.37; C80 7.72 4.88 18.61; O81 8.51 4.52 19.35; C82 6.27 3.66 16.41; O83 6.26 2.63 15.93; C84 7.79 6.11 16.03; O85 8.67 6.43 15.37"}, "reactions": [{"sort": "scission of its Mo–CO bond", "equation": "Mo(CO)₆ → Mo(CO)₅* + CO*, and then CO leaves to the gas", "reacting_bonds": {"where_the_path's_search_began": "with the molecule's Mo brought to a Cl atom bonded to four Cu, and its C to a Cu atom bonded to two Cl and eight Cu", "bonds_to_break": ["Mo73–C74"], "pairs_that_the_search_drew_together": ["Mo73–Cl69", "C74–Cu62"]}, "outcome": "One saddle was found on the path. The by-product was then taken away and the rest relaxed by DFT, with no saddle for its leaving searched for.", "doubts": ["Some of these results are doubtful; see the notes after them."], "values": [{"quantity": "barrier, from the bound molecule to the highest saddle", "eV": {"r²SCAN+rVV10": 1.46, "optB88-vdW": 1.39, "rev-vdW-DF2": 1.47, "RPBE": 1.79}, "agreement": "The slab's 3 methods with dispersion span 0.08 eV, or 5% of r²SCAN+rVV10's value."}, {"quantity": "energy of the highest saddle, from the reactants apart", "eV": {"r²SCAN+rVV10": 1.05, "optB88-vdW": 0.9, "rev-vdW-DF2": 1.15, "RPBE": 2.05}, "agreement": "The slab's 3 methods with dispersion agree on the sign, and span 0.25 eV, or 24% of r²SCAN+rVV10's value. RPBE, without dispersion, has the same sign as r²SCAN+rVV10."}, {"quantity": "reaction energy with all the products on the surface, from the reactants apart", "eV": {"r²SCAN+rVV10": 0.52, "optB88-vdW": 0.33, "rev-vdW-DF2": 0.61, "RPBE": 1.67}, "agreement": "The slab's 3 methods with dispersion agree on the sign, and span 0.28 eV, or 54% of r²SCAN+rVV10's value. RPBE, without dispersion, has the same sign as r²SCAN+rVV10."}, {"quantity": "reaction energy with the by-product in the gas, from the reactants apart", "eV": {"r²SCAN+rVV10": 0.69, "optB88-vdW": 0.55, "rev-vdW-DF2": 0.76, "RPBE": 1.55}, "agreement": "The slab's 3 methods with dispersion agree on the sign, and span 0.21 eV, or 30% of r²SCAN+rVV10's value. RPBE, without dispersion, has the same sign as r²SCAN+rVV10."}, {"quantity": "desorption energy of the by-product, which includes the surface's relaxation afterwards, with no barrier searched for", "eV": {"r²SCAN+rVV10": 0.17, "optB88-vdW": 0.22, "rev-vdW-DF2": 0.15, "RPBE": -0.12}, "agreement": "The slab's 3 methods with dispersion agree on the sign, and span 0.07 eV, or 41% of r²SCAN+rVV10's value. RPBE, without dispersion, has the opposite sign to r²SCAN+rVV10."}], "states": [{"state": "the path's start", "is": "a minimum", "energy_eV": -0.41, "lengths_Å": {"Mo73–C74": 2.06, "Mo73–Cl69": 4.36, "C74–Cu62": 4.8}, "bonded_neighbours_Å": {"Cu62": "Cl69 2.43, Cl71 2.43, 8 Cu at 2.51 to 2.53", "Cl69": "Cu58 2.42, Cu57 2.42, Cu62 2.43, Cu61 2.43", "Mo73": "C76 2.05, C80 2.05, C84 2.05, C74 2.06, C82 2.06, C78 2.06", "C74": "O75 1.14, Mo73 2.06"}, "bader_charges_e": {"Cu62": 0.26, "Cl69": -0.54, "Mo73": 1.45, "C74": 0.93, "sum over the atoms from the gas": -0.02}, "work_function_eV": 5.34, "dipole_e_Å": -0.41}, {"state": "the saddle", "is": "a saddle", "energy_eV": 1.05, "lengths_Å": {"Mo73–C74": 3.1, "Mo73–Cl69": 3.12, "C74–Cu62": 4.37}, "imaginary_wavenumber_per_cm": 84, "bonded_neighbours_Å": {"Cu62": "Cl71 2.44, Cl69 2.44, 8 Cu at 2.51 to 2.53", "Cl69": "Cu62 2.44, Cu61 2.47, Cu58 2.48, Cu57 2.51", "Mo73": "C84 1.93, C78 2.04, C76 2.05, C80 2.05, C82 2.06", "C74": "O75 1.13"}, "bader_charges_e": {"Cu62": 0.25, "Cl69": -0.57, "Mo73": 1.4, "C74": 1.15, "sum over the atoms from the gas": 0.02}, "work_function_eV": 6.03, "dipole_e_Å": -0.79}, {"state": "the path's end", "is": "a minimum", "energy_eV": 0.52, "lengths_Å": {"Mo73–C74": 5.64, "Mo73–Cl69": 2.61, "C74–Cu62": 6.82}, "bonded_neighbours_Å": {"Cu62": "Cl71 2.42, Cl69 2.45, 8 Cu at 2.51 to 2.53", "Cl69": "Cu62 2.45, Cu58 2.46, Cu61 2.46, Cu57 2.46, Mo73 2.61", "Mo73": "C84 1.96, C78 2.05, C80 2.05, C76 2.05, C82 2.05, Cl69 2.61", "C74": "O75 1.13"}, "bader_charges_e": {"Cu62": 0.24, "Cl69": -0.61, "Mo73": 1.41, "C74": 1.2, "sum over the atoms from the gas": 0.04}, "work_function_eV": 6.05, "dipole_e_Å": -0.81}, {"state": "the product without its by-product", "bonded_neighbours_Å": {"Cu62": "Cl71 2.42, Cl69 2.45, 8 Cu at 2.51 to 2.54", "Cl69": "Cu57 2.45, Cu62 2.45, Cu61 2.46, Cu58 2.46, Mo73 2.60", "Mo73": "C84 1.96, C78 2.05, C82 2.05, C76 2.05, C80 2.05, Cl69 2.60"}, "bader_charges_e": {"Cu62": 0.24, "Cl69": -0.61, "Mo73": 1.41}, "work_function_eV": 6.06, "dipole_e_Å": -0.82}], "vibrations_at_its_top": {"method": "r²SCAN+rVV10, harmonic, with imaginary wavenumbers written as negative", "moving_atoms": "C6MoO6", "zero_point_energy_less_the_reactants_eV": -0.03, "wavenumbers_per_cm": [2148, 2114, 2051, 2012, 2008, 2003, 633, 606, 599, 562, 542, 539, 497, 483, 416, 408, 391, 385, 382, 361, 342, 222, 148, 116, 103, 98, 86, 82, 73, 70, 68, 62, 51, 43, 34, 29, 26, 10, -80]}, "positions_Å": {"the saddle": "Cu57 0.00 5.04 11.37; Cu58 0.00 7.55 11.37; Cu61 2.52 5.04 11.38; Cu62 2.52 7.55 11.38; Cl69 1.30 6.32 13.10; Mo73 1.72 6.12 16.19; C74 0.94 8.96 15.20; O75 0.49 9.79 15.82; C76 3.69 5.70 15.86; O77 4.80 5.44 15.77; C78 1.22 4.24 15.56; O79 0.99 3.13 15.41; C80 2.37 7.75 17.25; O81 2.77 8.55 17.96; C82 -0.27 6.51 16.54; O83 -1.38 6.70 16.75; C84 1.84 5.25 17.91; O85 1.92 4.72 18.93", "the product without its by-product": "Cu57 -0.01 5.03 11.35; Cu58 -0.01 7.56 11.35; Cu61 2.53 5.03 11.35; Cu62 2.53 7.56 11.35; Cl69 1.26 6.29 13.03; Mo73 1.26 6.29 15.63; C76 3.31 6.30 15.68; O77 4.45 6.30 15.77; C78 1.27 4.24 15.68; O79 1.27 3.10 15.76; C80 1.25 8.34 15.68; O81 1.25 9.48 15.77; C82 -0.79 6.28 15.68; O83 -1.93 6.28 15.77; C84 1.26 6.29 17.59; O85 1.26 6.28 18.74"}, "notes_on_the_results": {"doubts": ["Its by-product was taken away and the rest relaxed. A short scan of any bond that held it met nothing harder than the reaction itself, but no saddle was searched for, so the rate is an upper limit."]}}], "rates": {"about": "Rates are by transition-state theory, from each named method's energies on r²SCAN+rVV10's structures, with a value for each temperature. The spread is the range of the methods' logarithms. rev-vdW-DF2 and optB88-vdW are close kin, so their agreement shows little. Gases are ideal, with their translation, rigid rotation, symmetry number and spin. Calculated vibrations are r²SCAN+rVV10's harmonic ones, of the whole molecule and of the surface's light atoms that it engages. A small imaginary one counts as real, and any under 50 cm⁻¹ is raised to that. Every site is taken to cover 0.2 nm², to match the calculated one, to ignore its neighbours and to trap each molecule that strikes it while it's empty. Desorption follows from that by detailed balance. “At once” marks a constant over kT/h, about 10¹³ s⁻¹, where this theory fails and no spread is given. A reaction's rate is how fast an unreacted site is converted for good, if that were its only reaction. A product can fall back until its by-product leaves, or until a further step uses it up, which is assumed to take a second. Only the time that a site spends unreacted is counted, so a rate can exceed that step's. The rate includes the wait for a molecule, so it can't exceed the collisions, and methods that all reach that limit may still differ on the barrier. Tunnelling, other conformers and a weakly bound molecule's free gliding are left out, so the spread isn't the whole error. These are single steps on an ideal face, and not rates of growth.", "celsius": [150, 250, 350, 450], "gas_pressure_Pa": 10, "log10_collisions_with_a_site_per_second": [4.2, 4.2, 4.1, 4.1], "the_whole_molecule": {"vibrations": "calculated", "entropy_of_adsorption_J_per_mol_K_at_250_C_and_1_bar": -164, "desorption": {"log10_rate_constant_per_second": {"r²SCAN+rVV10": [12.9, "at once", "at once", "at once"], "rev-vdW-DF2": ["at once", "at once", "at once", "at once"], "optB88-vdW": [11.9, 12.8, "at once", "at once"]}}, "log10_share_of_sites_taken_if_it_did_not_react": {"r²SCAN+rVV10": [-8.7, -9.4, -9.9, -10.3], "rev-vdW-DF2": [-9.8, -10.3, -10.7, -10.9], "optB88-vdW": [-7.7, -8.7, -9.3, -9.7], "spread": [2.1, 1.6, 1.4, 1.2]}}, "reactions": [{"equation": "Mo(CO)₆ → Mo(CO)₅* + CO*, and then CO leaves to the gas", "vibrations": "calculated", "over_its_transition_state_from_the_bound_molecule": {"log10_prefactor_per_second_at_250_C": 13.3, "arrhenius_activation_energy_eV_at_250_C": {"r²SCAN+rVV10": 1.45, "rev-vdW-DF2": 1.46, "optB88-vdW": 1.37}, "log10_rate_constant_per_second": {"r²SCAN+rVV10": [-3.9, -0.6, 1.6, 3.2], "rev-vdW-DF2": [-4.0, -0.7, 1.5, 3.2], "optB88-vdW": [-3.1, 0.1, 2.2, 3.7], "spread": [0.9, 0.8, 0.7, 0.5]}}, "log10_reverse_rate_constant_per_second": {"r²SCAN+rVV10": [5.1, 6.3, 7.1, 7.7], "rev-vdW-DF2": [5.0, 6.2, 7.1, 7.7], "optB88-vdW": [4.7, 6.0, 6.8, 7.5], "spread": [0.4, 0.3, 0.3, 0.2]}, "desorption_of_its_by_product": {"log10_rate_constant_per_second": {"r²SCAN+rVV10": [12.9, "at once", "at once", "at once"], "rev-vdW-DF2": ["at once", "at once", "at once", "at once"], "optB88-vdW": [12.3, 12.6, 12.8, 12.9]}}, "log10_chance_that_a_colliding_molecule_reacts_before_it_leaves": {"r²SCAN+rVV10": [-16.8, -14.2, -12.4, -11.1], "rev-vdW-DF2": [-18.0, -15.2, -13.2, -11.8], "optB88-vdW": [-15.0, -12.8, -11.2, -10.1], "spread": [3.0, 2.4, 2.0, 1.7]}, "log10_rate_per_site_per_second": {"r²SCAN+rVV10": [-12.6, -10.1, -8.3, -7.0], "rev-vdW-DF2": [-13.8, -11.0, -9.1, -7.7], "optB88-vdW": [-10.8, -8.6, -7.1, -6.0], "spread": [3.0, 2.4, 2.0, 1.7]}}]}, "run_times": ["placing of the adsorbate's starts, by geometry alone: 3 s on 4 vCPUs (AMD EPYC).", "relaxations with a learned potential, and not DFT, 2 runs (85 atoms): 3 to 54 s each on one shared H100.", "anneals by molecular dynamics, and relaxations with a learned potential, and not DFT, 2 runs (85 atoms): 44 to 94 s each on one shared H100.", "search for poses with the learned potential PET-MAD-S 1.6.0 and D3 (85 atoms): 2,068 s on 16 vCPUs (AMD EPYC).", "r²SCAN+rVV10 relaxation, with the learned potential PET-MAD choosing the steps, 3 runs (72 atoms): 159 to 486 s each on 16 vCPUs (AMD EPYC, Intel Xeon).", "r²SCAN+rVV10 single point, with a search for lower electronic states, 3 runs (72 atoms): 665 to 2,630 s each on 16 vCPUs (AMD EPYC, Intel Xeon).", "r²SCAN+rVV10 relaxation of a molecule in the DFT code, with the learned potential PET-MAD choosing the steps, 2 runs (2 to 13 atoms): 21 to 85 s each on 8 vCPUs (AMD EPYC).", "r²SCAN+rVV10 single point of a molecule in the DFT code, with a search for lower electronic states, 2 runs (2 to 13 atoms): 16 to 46 s each on 8 vCPUs (AMD EPYC).", "r²SCAN+rVV10 relaxation, with the learned potential PET-MAD choosing the steps, 7 runs (83 to 85 atoms): 218 to 881 s each on 32 vCPUs (AMD EPYC, Intel Xeon).", "r²SCAN+rVV10 single point, with a search for lower electronic states, 5 runs (83 to 85 atoms): 693 to 1,750 s each on 32 vCPUs (AMD EPYC, Intel Xeon).", "search for the step's paths with the learned potential PET-MAD and D3(BJ) (85 atoms): 2,335 s on 16 vCPUs (Intel Xeon).", "r²SCAN+rVV10 search for saddles and their ends in the DFT code, with the learned potential PET-MAD choosing the steps (85 atoms): 9,746 s on 32 vCPUs (Intel Xeon).", "rev-vdW-DF2 single point of a molecule in the DFT code, with a search for lower electronic states, 2 runs (2 to 13 atoms): 11 to 25 s each on 8 vCPUs (AMD EPYC).", "optB88-vdW single point of a molecule in the DFT code, with a search for lower electronic states, 2 runs (2 to 13 atoms): 12 to 25 s each on 8 vCPUs (AMD EPYC).", "RPBE single point of a molecule in the DFT code, with a search for lower electronic states, 2 runs (2 to 13 atoms): 7 to 19 s each on 8 vCPUs (AMD EPYC).", "rev-vdW-DF2 single point, with a search for lower electronic states (72 atoms): 394 s on 16 vCPUs (AMD EPYC).", "optB88-vdW single point, with a search for lower electronic states (72 atoms): 412 s on 16 vCPUs (AMD EPYC).", "RPBE single point, with a search for lower electronic states (72 atoms): 395 s on 16 vCPUs (AMD EPYC).", "rev-vdW-DF2 single points on 3 structures in the DFT code, with a search for lower electronic states (85 atoms): 1,027 s on 32 vCPUs (AMD EPYC).", "optB88-vdW single points on 3 structures in the DFT code, with a search for lower electronic states (85 atoms): 1,113 s on 32 vCPUs (AMD EPYC).", "RPBE single points on 3 structures in the DFT code, with a search for lower electronic states (85 atoms): 2,669 s on 32 vCPUs (Intel Xeon).", "r²SCAN+rVV10 force constants by finite differences in the DFT code, 4 runs (83 to 85 atoms): 3,739 to 8,561 s each on 32 vCPUs (AMD EPYC, Intel Xeon).", "r²SCAN+rVV10 force constants by finite differences in the DFT code, 2 runs (2 to 13 atoms): 35 to 432 s each on 8 vCPUs (AMD EPYC).", "rev-vdW-DF2 single point, with a search for lower electronic states, 2 runs (83 to 85 atoms): 318 to 326 s each on 32 vCPUs (AMD EPYC).", "optB88-vdW single point, with a search for lower electronic states, 2 runs (83 to 85 atoms): 406 to 1,103 s each on 32 vCPUs (AMD EPYC, Intel Xeon).", "RPBE single point, with a search for lower electronic states, 2 runs (83 to 85 atoms): 621 to 1,065 s each on 32 vCPUs (Intel Xeon).", "r²SCAN+rVV10 force constants by finite differences in the DFT code (72 atoms): 724 s on 16 vCPUs (Intel Xeon)."]}